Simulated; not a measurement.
{"formula": "ZnS", "space_group": "F-43m", "property": "relaxed structure and ground state", "method": {"name": "r²SCANh", "program": "dft", "in_general": "The crystal is relaxed with density functional theory in a plane-wave PAW code, using r²SCANh, a hybrid of r²SCAN with a tenth of exact exchange, with spin. DFT starts from a learned potential's guess (PET-MAD or PET-OMat) where that lies near the starting structure, and from the starting structure too where the guess goes far. A few collinear magnetic orders are tried wherever a moment survives, and the relaxation keeps the starting symmetry unless such an order lowers it. All this is at 0 K, for perfectly ordered crystals, without zero-point energy, spin–orbit coupling, a Hubbard U or long-range dispersion forces. Here r²SCAN relaxes each crystal first and searches its magnetic orders. r²SCANh then relaxes it again on a coarser k-mesh, and its energy is corrected to the usual mesh by the change that r²SCAN shows between the two. That leaves an error of about 2 meV per atom in an insulator, and up to 20 in a metal. Where both functionals give a crystal no moments and a gap of over 0.15 eV, and r²SCAN shows that the coarser mesh displaces its structure, that is corrected in the same way."}, "values": {"volume_Å3_per_atom": 19.59, "density_g_per_cm3": 4.13, "formation_energy_eV_per_atom": -1.027, "band_gap_eV": 3.37, "least_direct_gap_eV": 3.37, "magnetic_order": "none"}, "structure": {"cell": {"a": 5.391}, "sites": [["Zn", "4a", 0, 0, 0], ["S", "4c", 0.25, 0.25, 0.25]], "relaxed_in": "r²SCANh", "starting_structure": "a measured one from the Crystallography Open Database", "before_relaxation": {"space_group": "F-43m", "cell": {"a": 5.409}, "sites": [["Zn", "4a", 0, 0, 0], ["S", "4c", 0.25, 0.25, 0.25]]}}, "measured": ["Measured at an unlisted temperature: a = 5.409 Å (Skinner, American Mineralogist 46, 1399, 1961; COD 9000107). The relaxed volume is 1.0% smaller."], "notes_on_the_results": {"notes": ["Relaxed ZnS: space group F-43m, 2 atoms in the primitive cell, 19.59 Å³ per atom, 4.13 g/cm³", "Neighbours: Zn has 4 S at 2.33 Å [ZnS₄ tetrahedron]. S has 4 Zn at 2.33 Å. The shortest Zn–Zn distance is 3.81 Å.", "Formation energy: −1.027 eV per atom, from hcp Zn (space group P6_3/mmc) and orthorhombic S₈ (space group Fddd).", "Magnetism: no moments.", "r²SCAN had relaxed the crystal to 19.57 Å³ per atom.", "Band gap (r²SCANh): 3.37 eV, direct, at Γ. On this structure r²SCAN's gap is 2.70 eV, and direct."]}, "run_times": {"this_calculation": ["r²SCAN single point, 4 runs (2 atoms): from 1 s (5×5×5 k-mesh) to 2 s (1,024 k-points) on 4 vCPUs (Intel Xeon), summing to 7 s.", "r²SCAN relaxation (2 atoms, 6×6×6 k-mesh, 4 steps): 3 s on 4 vCPUs (Intel Xeon).", "r²SCANh relaxation (2 atoms, 5×5×5 k-mesh, 3 steps): 13 s on 16 vCPUs (Intel Xeon).", "r²SCAN single point with band energies, 2 runs (2 atoms, 6×6×6 k-mesh): 4 s (bands at 68 k-points) and 7 s (bands at 2 k-points) on 4 vCPUs (Intel Xeon).", "r²SCANh single point (2 atoms, 6×6×6 k-mesh): 3 s on 16 vCPUs (Intel Xeon).", "Together these used 5.7 vCPU-minutes."]}}